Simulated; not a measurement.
{"formula": "NiAuBi", "space_group": "F-43m", "property": "band gap", "method": {"name": "HSE06, without phonons or spin–orbit coupling, but for the values that name the coupling", "program": "dft", "known_error": "In our tests HSE06 closed several narrow gaps, of up to 0.3 eV, and an optical one of 0.75 eV. A zero can also be false where the real crystal has a lower symmetry."}, "values": {"band_gap_eV": 0.0, "band_gap_with_spin_orbit_eV": 0.0}, "structure": {"cell": {"a": 6.193}, "sites": [["Ni", "4a", 0, 0, 0], ["Au", "4c", 0.25, 0.25, 0.25], ["Bi", "4d", 0.75, 0.75, 0.75]], "relaxed_in": "r²SCAN", "starting_structure": "a calculated one from the Alexandria database"}, "ground_state": {"method": "r²SCAN", "program": "dft", "energy_above_hull_meV_per_atom": 68, "band_gap_eV": 0.0, "band_gap_with_spin_orbit_eV": 0.0, "magnetic_order": "none"}, "notes_on_the_results": {"notes": ["When HSE06 is made self-consistent with spin–orbit coupling, there is still no gap."]}, "run_times": {"this_property": ["HSE06 single point with band energies (3 atoms, 6×6×6 k-mesh, bands at 4 k-points): 11 s on 16 vCPUs (AMD EPYC).", "r²SCAN+SOC single point with band energies (3 atoms, 432 k-points, with a search for the band edges over many further k-points): 11 s on 4 vCPUs (Intel Xeon).", "HSE06+SOC single point with band energies (3 atoms, 6×6×6 k-mesh, bands at 1 k-point): 39 s on 16 vCPUs (AMD EPYC).", "Together these used 14 vCPU-minutes."]}}